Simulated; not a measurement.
{"formula": "MnSnGeCl6", "space_group": "P-31c", "property": "band gap", "method": {"name": "HSE06, without phonons or spin–orbit coupling, but for the values that name the coupling", "program": "dft", "known_error": "We have no test on such magnets, and in our tests on 44 magnetic insulators of 3d metals HSE06 missed the measured gap by 0.7 eV on average."}, "notes": ["Excitations within a partly filled d shell can absorb light far below this gap.", "That is with the moments along c, and is only an estimate, since a magnet's band edges may be other states in the two methods.", "The remaining notes are on the crystal's structure and ground state.", "r²SCAN+U+rVV10 can choose the wrong magnetic order, or give one to a crystal that really has none."], "values": {"band_gap_eV": 3.29, "gap_type": "direct", "valence_top_at": "Γ", "conduction_bottom_at": "Γ", "least_direct_gap_eV": 3.29, "band_gap_with_spin_orbit_eV": 3.12, "sizes_of_the_largest_moments_within_atomic_spheres_μB": {"Mn": 4.49}}, "structure": {"cell": {"a": 6.631, "c": 12.212}, "sites": [["Mn", "2c", "1/3", "2/3", 0.25], ["Sn", "2b", 0, 0, 0], ["Ge", "2d", "2/3", "1/3", 0.25], ["Cl", "12i", 0.0133, 0.3613, 0.1302]], "relaxed_in": "r²SCAN+U+rVV10 (U = 1.7 eV on Mn)", "starting_structure": "a calculated one from the Alexandria database"}, "ground_state": {"method": "r²SCAN+U+rVV10", "program": "dft", "energy_above_hull_meV_per_atom": 52, "band_gap_eV": 2.76, "band_gap_with_spin_orbit_eV": 2.58, "magnetic_order": "antiferromagnetic"}, "notes_on_the_results": {"notes": ["The gap with spin–orbit coupling is HSE06's, less the 0.17 eV that the coupling takes from the gap in r²SCAN+U+rVV10 on this structure."]}, "run_times": {"this_property": ["HSE06 single point with band energies (18 atoms, 32 k-points, bands at 3 k-points, spin-polarised): 3.0 min on 16 vCPUs (Intel Xeon)."]}}